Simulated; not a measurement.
{"formula": "SrB5O7F3", "space_group": "Cmc2_1", "property": "orbital make-up of the electronic states", "method": {"name": "r²SCAN, with Löwdin's projections of the states", "program": "our DFT code", "known_error": "In our tests on 61 crystals, our DFT code and VASP agreed within 0.05 eV on a centre and 1 point on a share nine times in ten, but another choice of orbitals often changes a share by 10 to 60% of itself, and typically moves a centre by 0.1 eV, or by 0.3 for an early metal's d and 0.7 for a metal's p."}, "notes": ["Our DFT code projects the states on free atoms' orbitals, made orthogonal by Löwdin's method, and our own script averages over energy, so counts and shares are approximate.", "A shell's centre is the mean energy of the middle 80% of its filled states, over all its element's atoms, and its marks are the means around their 10% and 90% points. Its count includes its share of the bonds, so a formally empty shell has one too.", "What a shell has below the lowest energy that is counted, as in the 2s bands of N, O and F, is left out, so its count can be short.", "Energies are from the valence-band top, and states are counted down to −12 eV. A shell may have gaps between its marks, so its centre is a mean and needn't be a level. Weight in a distant band can pull a mark far out, and the centre too.", "The shares of the highest filled and the lowest empty state are means over any states that are degenerate with them. Those within 0.3 eV can differ, since a flatter band nearby can outweigh that state.", "The empty d shell of Sr is projected on for the shares, and not for the counts.", "The d shell of Sr is wide enough to take in part of the neighbours' states, so its weight in the filled states can be too high.", "The remaining notes are on the crystal's structure and ground state.", "The gap in r²SCAN is typically 20 to 30% too narrow, by our tests."], "caution": "Some of these results are doubtful; see the notes after them.", "structure": {"cell": {"a": 10.018, "b": 8.666, "c": 8.096}, "sites": [["Sr", "4a", 0, 0.2417, 0], ["B", "4a", 0, 0.1744, 0.3833], ["B", "8b", 0.1349, 0.3559, 0.5792], ["B", "8b", 0.2339, 0.2338, 0.3262], ["O", "4a", 0, 0.3082, 0.5037], ["O", "8b", 0.1145, 0.1765, 0.2761], ["O", "8b", 0.1493, 0.2881, 0.7417], ["O", "8b", 0.243, 0.3136, 0.471], ["F", "4a", 0, 0.0384, 0.481], ["F", "8b", 0.1316, 0.4806, 0.0928]], "relaxed_in": "r²SCAN", "starting_structure": "a calculated one from the Open Quantum Materials Database"}, "values": {"filled_shells": {"B 2p": {"electrons_per_atom": 1.0, "centre_eV": -5.04, "lower_mark_eV": -7.3, "upper_mark_eV": -2.2}, "O 2p": {"electrons_per_atom": 4.9, "centre_eV": -2.86, "lower_mark_eV": -7.4, "upper_mark_eV": -0.4}, "F 2p": {"electrons_per_atom": 5.6, "centre_eV": -3.39, "lower_mark_eV": -6.1, "upper_mark_eV": -1.5}}, "shares_within_0.3_eV_of_the_valence_band_top_percent": {"O 2p": 91, "F 2p": 7, "Sr 4d": 1, "the rest": 1}, "shares_within_0.3_eV_of_the_conduction_band_bottom_percent": {"Sr 4d": 3, "B 2p": 2, "O 2p": 1, "the rest": 94}, "shares_of_the_highest_filled_state_percent": {"O 2p": 92, "F 2p": 7, "the rest": 1}, "shares_of_the_lowest_empty_state_percent": {"Sr 4d": 2, "B 2p": 1, "the rest": 97}}, "ground_state": {"method": "r²SCAN", "program": "our DFT code", "energy_above_hull_meV_per_atom": 0, "magnetic_order": "none"}, "notes_on_the_results": {"notes": ["The rest of the states lies in shells that aren't named, such as most elements' outer s, or in no orbital, as between the atoms. At the conduction-band bottom it is so large that the named shells are a poor description. Most metals' empty p shells aren't projected on, so their neighbours' counts and shares take in part of that weight.", "The remaining notes are on the crystal's structure and ground state.", "The crystal's relaxation moved far from the starting structure."]}, "run_times": {"this_property": ["Our DFT code, r²SCAN single point with density of states, 2 runs (32 atoms, 48 k-points, 567-point k-mesh for the density of states): 61 to 99 s each on 16 vCPUs (AMD EPYC).", "Of these, the runs added for the analysis of the shells (methods run: r²SCAN) used 26 vCPU-minutes.", "Of these, the runs added for the analysis of the band edges (methods run: r²SCAN) used 16 vCPU-minutes.", "A calculation may also rest on runs that weren't added for it."]}}